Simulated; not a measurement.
{"film": "amorphous InGaZnO₄ (cooled at 3 K/ps)", "defect": "one added H", "method": "Plane-wave PAW DFT in VASP 6.6.1, with the potentials In_d, Ga_d_GW, Zn, O and H, at 450 eV, in a periodic amorphous cell of about 72 metal atoms, made self-consistent at the one k-point (¼, ¼, ¼). Each run begins with a rough one in PBEsol, which in a charged cell gives a BRMIX warning, as it starts from neutral atoms. Every run is a single point at a structure that r²SCAN relaxed in our DFT code, in a cell that a learned potential had quenched. A defect's structure is a minimum from a search about one site. It needn't be the lowest there, nor its charge the stable one. The cell has one defect for about 100 O, and a uniform background cancels any charge. Its O are matched to the perfect film's by the least movement, which also names any vacant site, and a distance from the defect is from the nearest of that site and its H. r²SCAN and LAK are meta-GGAs, and HSE06 is a screened hybrid. A shift is a core electron's binding energy, as XPS sees it, less its element's mean in the perfect cell. An initial-state shift has no hole, and is that of the depth of r²SCAN's 1s level, for the metals too. A shift with the hole comes from the cost in total energy of taking an electron from one atom's O 1s, In 3d, Ga 2p or Zn 2p shell and out of the cell, while the valence electrons relax, without spin, and the atoms and the other core electrons are held. That cost less the 1s level's depth is set against its mean over eight O, or two atoms of that metal, drawn at random from the perfect cell, and the difference is added to the initial-state shift. A defect's cell is aligned with the perfect one on the levels of the half of the atoms that lie furthest from the defect. The atoms described are any hydroxyl's O, the nearest metal to any H on metal and, where electrons are trapped, the nearby metal or pair of metals whose spheres gain most s electrons in r²SCAN. Beside an H, those must also match the metals that hold the electrons in our DFT code. If that leaves no O or no metal, the most changed one is added, which is that within 4 Å whose 1s level the defect moves most, up or down. In, Ga and Zn count as bonded to O within 2.65, 2.35 and 2.5 Å, and to H within 2.45, 2.2 and 2.25, and H to O within 1.3.", "film's_making": "The film is modelled by 8 cubic, periodic and stoichiometric cells of 168 atoms, with no surface and no hydrogen of their own. A learned potential cooled each from a melt, at 3 K/ps from 1,900 to 700 K, at no pressure. r²SCAN relaxed the cells to zero pressure, though a cube keeps a shear stress of about 1 GPa, and aged them: it put a vacancy (neutral, and +2) or a proton at each O, or a hydride beside each metal atom, relaxed, undid that and relaxed again, and kept any form that was over 0.04 eV lower with no O–O or metal–metal bond. A wider search can still find lower ones. A sputtered or ALD film isn't made so, and its structure may differ.", "known_errors": "An initial-state shift can have the wrong sign beside a defect: in our first 450 or so defects, r²SCAN's hole added 0.4 to 1.0 eV at a hydroxyl, and took 0.3 to 1.0 eV from a metal with trapped electrons, 0.2 ± 0.1 from a hydride's metal and 0.1 ± 0.2 from an O beside a vacancy. Beside a charged defect that was alone, with no free carriers, the shifts would be roughly 0.2 eV higher for each positive charge and lower for each negative one, which can be 100% of them, and that isn't added. The few drawn atoms leave the zero of the shifts with a hole unsure by about 0.04 eV, or 8% of a shift of 0.5 eV. In five defects' cells, a cutoff of 600 eV or four k-points moved r²SCAN's shifts by at most 0.01 eV, or 2% of their mean size. Between gases, such shifts were within about 5% of those of PySCF with all electrons, though each metal had only two or three gases. No larger cell was tried, and no second code has repeated a film.", "lab_check": "Against hydroxyls' measured O 1s shifts in eight crystalline hydroxides and oxyhydroxides, r²SCAN's were 14% (0.16 eV) off on average, mostly too small, which passes our bar of 25%. LAK's and HSE06's were 12% off. In amorphous InGaZnO₄, ZnGa₂O₄ and ZnAl₂O₄, seven separations of O 1s from a metal's line, less the same in that metal's own oxide, were 92% (0.23 eV) off in r²SCAN, which misses that bar, though the sources themselves scatter by 0.1 to 0.3 eV. The shifts of metal–metal bonds in GaSe and InSe had the right sign and were 33% too small, but are too few for a test. No shift at a vacancy or a hydride was checked.", "series": "XPS shifts: added H atoms in amorphous InGaZnO₄ (cooled at 3 K/ps)", "cell": {"name": "cell 1, site 114", "atoms_with_no_defect": "In24 Ga24 Zn24 O96", "side_Å": 12.86, "film's_density_g/cm³": 5.88}, "charge": "−1", "hydrogen_is": "a hydroxyl", "atoms_within_4_Å_of_the_defect_or_described_below,_by_their_numbers_in_this_cell,_xyz_in_Å": "H 168: 0.00 0.00 0.00; O 128: -0.36 0.92 -0.01; O 97: 0.73 -1.70 -0.28; Zn 65: -2.20 0.44 -0.59; Zn 55: 0.86 2.10 -1.21; Zn 64: 0.25 1.95 1.69; O 101: -1.29 -1.70 1.54; In 4: 2.49 -0.74 -0.81; O 83: 1.74 0.67 -2.15; Zn 63: 0.56 -2.34 1.60; O 114: -2.65 -1.42 -1.09; O 93: -0.90 0.95 3.05; O 150: 1.81 2.90 0.31; In 12: 2.12 -0.49 2.69; O 94: 3.37 0.24 0.87; Ga 33: 0.61 -3.10 -1.52; Ga 44: -2.39 -2.60 0.39; Ga 36: -1.65 -0.78 3.05; O 82: -3.52 1.02 0.64; O 162: 1.71 1.61 2.96; O 79: -2.88 1.48 -2.18; O 109: 2.12 -2.06 -2.58", "about_this_form": ["Its H is bonded as at charge +1, and metals nearby trap the two further electrons. Except in Ga-rich films with no In, such forms nearly always lie over their site's form at +1 in HSE06, even with the Fermi level at the conduction edge.", "The film doesn't go back once this defect is undone, so its changes include a lasting rearrangement."], "atoms": [{"line": "O 1s of atom 128", "is": "a hydroxyl's O", "neighbours_(and_how_many_O_each_metal_has)": "Zn at 1.99 Å (4 O), Zn at 2.07 Å (4 O), Zn at 2.08 Å (5 O); H at 0.988 Å", "from_the_defect_Å": 0.99, "in_the_perfect_film": "Zn at 1.92 Å (4 O), Zn at 1.94 Å (5 O), Zn at 1.98 Å (4 O), In at 2.36 Å (6 O)", "moved_from_there_Å": 0.35, "initial-state_shift_in_r²SCAN_eV": 1.13, "of_which_the_change_from_the_perfect_film_eV": 1.32, "shift_with_the_hole_eV": {"r²SCAN": 1.73, "LAK": 1.84, "HSE06": 1.74}}, {"line": "In 3d of atom 12", "is": "a metal with a share of the trapped electrons", "neighbours": "O at 2.16, 2.30, 2.33 and 2.42 Å; nearest metal Zn at 2.66 Å", "from_the_defect_Å": 3.46, "in_the_perfect_film": "O at 2.06, 2.12, 2.16, 2.23, 2.23 and 2.24 Å; nearest metal Ga at 3.02 Å", "moved_from_there_Å": 0.65, "s_electrons_gained_in_r²SCAN": 0.2, "initial-state_shift_in_r²SCAN_eV": 0.47, "of_which_the_change_from_the_perfect_film_eV": 0.73, "shift_with_the_hole_eV": {"r²SCAN": -0.08, "LAK": -0.06, "HSE06": -0.15}}], "other_atoms_within_4_Å": {"columns": "the atom (and its neighbours), its distance from the defect in Å, its initial-state shift in r²SCAN, and the change in that from the perfect film, in eV", "rows": ["O 97 (InGaZn, was In2Zn) 1.87 -0.20 0.29", "Zn 65 (4 O) 2.32 0.09 0.04", "Zn 55 (4 O) 2.57 0.07 0.27", "Zn 64 (5 O) 2.59 0.09 0.32", "O 101 (Ga2Zn) 2.63 -0.01 -0.20", "In 4 (5 O, was 6 O) 2.72 -0.06 0.19", "O 83 (In3Zn) 2.84 0.15 0.31", "Zn 63 (3 O, was 4 O) 2.89 0.71 0.48", "O 114 (InGaZn2) 3.20 0.32 0.30", "O 93 (InGaZn2) 3.32 -0.04 -0.04", "O 150 (InZn3) 3.43 -0.04 0.43", "O 94 (In4) 3.49 0.07 0.24", "Ga 33 (5 O, was 4 O) 3.51 0.18 0.21", "Ga 44 (5 O) 3.55 -0.02 0.10", "Ga 36 (4 O) 3.55 -0.14 -0.22", "O 82 (In2Zn) 3.73 -0.45 0.35", "O 162 (InGaZn2) 3.78 -0.05 -0.03", "O 79 (Ga2Zn, was InGa2Zn) 3.90 0.40 0.04", "O 109 (In2GaZn, was In2Ga) 3.92 -0.23 0.41"]}, "initial-state_shifts_in_r²SCAN_of_the_cell's_95_O_other_than_a_hydroxyl's": {"mean_change_from_the_perfect_film_of_the_11_within_4_Å_eV": 0.19, "greatest_eV": {"here": 0.91, "at_the_same_sites_in_the_perfect_film": 0.87}, "number_over_+0.8_eV": {"here": 1, "at_the_same_sites_in_the_perfect_film": 1}}, "rough_addition_to_the_shifts_beside_the_defect_if_it_were_alone,_with_no_background_or_free_carriers,_as_a_point_charge_in_the_film's_calculated_static_permittivity_eV": -0.21, "mean_seconds_for_one_hole_on_16_vCPUs,_with_the_last_two_starting_from_r²SCAN's_orbitals": {"the start in PBEsol": 226, "r²SCAN": 372, "LAK": 399, "HSE06": 2410}, "run_times": ["r²SCAN ground state, with core levels and field gradients, in VASP, 2 runs (168 to 169 atoms): 445 to 471 s each on 16 vCPUs (Intel Xeon).", "single points with a core hole in r²SCAN, then LAK, then HSE06, in VASP, 2 runs (169 atoms): 2,667 to 4,150 s each on 16 vCPUs (AMD EPYC).", "LAK ground state, with core levels and field gradients, in VASP (169 atoms): 892 s on 16 vCPUs (AMD EPYC).", "HSE06 ground state, with core levels and field gradients, in VASP (169 atoms): 3,525 s on 16 vCPUs (Intel Xeon)."]}